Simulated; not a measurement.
{"formula": "YbPdAl", "space_group": "Pnma", "property": "surface energy and work function", "of": {"face": "(0 0 1)", "termination": "Yb, with Pd at 0.42 Å beneath it as cut"}, "method": {"name": "r²SCAN on a slab", "program": "dft", "known_error": "In our r²SCAN tests, work functions were 0.2 eV too low on average and up to 0.7 (37 faces of 16 crystals), and five elements' mean surface energies within 21% of measurement; compounds' are untested."}, "notes": ["The surface stress is rough: in our test on one face of a metal, it went from 0.8 to 1.9 N/m with the mesh and the thickness.", "The cut breaks 20.1 Yb–Al (3.11 to 3.21 Å), 13.4 Yb–Pd (2.98 Å) and 6.7 Pd–Al (2.67 Å) bonds per nm², for the two new faces together.", "The slab is bare and stoichiometric. A learned potential (PET-OMat) chose its cut and starting positions, from which r²SCAN relaxed it. A reconstruction may have been missed, and no other thickness was tried.", "The values leave out spin–orbit coupling.", "The remaining notes are on the crystal's structure and ground state.", "r²SCAN binds trivalent Yb too weakly, by about 0.6 eV for each Yb atom beyond its usual error, and divalent YbCl₂ by 0.4, in our tests against measurement. It also puts Yb's filled 4f levels too high, which narrows the gap of a compound of divalent Yb or closes it."], "caution": "The crystal's structure or ground state is in some doubt; see the notes after the results.", "structure": {"cell": {"a": 6.952, "b": 4.285, "c": 7.897}, "sites": [["Yb", "4c", 0.0315, 0.25, 0.1774], ["Pd", "4c", 0.2755, 0.25, 0.8764], ["Al", "4c", 0.1387, 0.25, 0.5602]], "relaxed_in": "r²SCAN", "starting_structure": "a calculated one from the Materials Project", "slab": {"atoms": 24, "thickness_A": 15.8, "surface_cell": {"a": 4.29, "b": 6.95, "gamma": 90.0}}}, "values": {"surface_energy_J_per_m2": 1.32, "work_function_eV": 3.0, "tensile_surface_stress_averaged_over_directions_N_per_m": 1.2, "outer_atoms_move_out_from_slab_middle_A": {"Yb": 0.03}}, "ground_state": {"method": "r²SCAN", "program": "dft", "energy_above_hull_meV_per_atom": 0, "magnetic_order": "none"}, "notes_on_the_results": {"notes": ["The remaining notes are on the crystal's structure and ground state.", "Learned potentials relaxed some other structures of this formula and put them higher, and DFT didn't calculate them, so one may still be lower.", "Spin–orbit coupling takes the ground state's density of states at the Fermi level from 0.91 to 2.11 per eV per atom. So large a change may come from a sharp peak, and is then unreliable."]}, "run_times": {"this_property": ["The learned potential PET-OMat, first guess at the structure, which DFT may not use (12 atoms): 9 s on 4 vCPUs (Intel Xeon).", "The learned potential PET-OMat, screening and relaxations of candidate slabs, 4 runs (at most 112 atoms): from 34 s (1 face) to 2.4 min (13 faces) on 16 vCPUs (Intel Xeon), summing to 4.4 min.", "r²SCAN relaxation in a fixed cell, 3 runs (cell with vacuum, 4 steps): from 42 s (24 atoms, 45 k-points) to 82 s (24 atoms, 54 k-points) on 16 vCPUs, summing to 3.2 min.", "r²SCAN single point, 6 runs: from 26 s (12 atoms, 910 k-points) to 91 s (36 atoms, 78 k-points, cell with vacuum) on 16 vCPUs (Intel Xeon), summing to 4.8 min.", "Together these used 3.3 vCPU-hours.", "These runs were for 3 cuts of its faces together."]}}